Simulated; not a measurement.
{"formula": "Y3Pd", "space_group": "Pnma", "property": "electric field gradients and quadrupole couplings", "method": {"name": "r²SCAN", "program": "our DFT code", "known_error": "In our tests on 74 crystals, none a known magnet or with a U, 83 quadrupole couplings lay typically 10% from the measured ones, but small ones can be far off, and in four salts with nearly degenerate d orbitals Fe's Mössbauer splittings were mostly 1.6 to 3 times too large."}, "notes": ["The gradients are for atoms at rest. Vzz is the tensor's principal value of largest size. A coupling is the size of eQVzz/h, for the isotope's tabulated quadrupole moment Q (Stone, IAEA, INDC(NDS)-0833, 2021). A site's number counts its element's sites in the structure's order.", "The gradient at Pd is what is left of large parts that cancel. In our repeats of gradients over 0.3 × 10²¹ V/m² that passed our other checks, our DFT code's and VASP's sizes differed by over a quarter at 3 of 36 sites of Pd and 12 of 55 of Pt.", "The gradients are those of the magnetic state, whose order, uneven filling of the orbitals or slight distortion can give a site a gradient or an asymmetry that the structure's symmetry forbids. Where it makes a site's atoms differ, the largest is given. An NQR line leaves out the hyperfine field of that order, which would split it."], "caution": "Some of these results are doubtful; see the notes after them.", "values": {"sites": {"Y1": {"Vzz_1e21_V_per_m2": -3.79, "asymmetry": 0.18}, "Y2": {"Vzz_1e21_V_per_m2": 3.48, "asymmetry": 0.55}, "Pd": {"Vzz_1e21_V_per_m2": 13.0, "asymmetry": 0.5, "Vzz_axis": "along a", "isotope": "105Pd", "quadrupole_coupling_size_MHz": 208, "highest_NQR_line_MHz": 59.8}}}, "structure": {"cell": {"a": 7.077, "b": 9.902, "c": 6.452}, "sites": [["Y", "4c", 0.0308, 0.25, 0.1393], ["Y", "8d", 0.1752, 0.0633, 0.6766], ["Pd", "4c", 0.3849, 0.25, 0.941]], "relaxed_in": "r²SCAN", "starting_structure": "a calculated one from the Materials Project"}, "ground_state": {"method": "r²SCAN", "program": "our DFT code", "energy_above_hull_meV_per_atom": 0, "magnetic_order": "ferromagnetic"}, "notes_on_the_results": {"notes": ["By Löwdin's projections, Pd's d orbitals hold 9.27 electrons, and dxy + dx²−y² − (dxz + dyz)/2 − dz² is +0.02, with z along the axis of Vzz. These counts move charge from anions to cations, so they compare only between sites with like neighbours, and to about 0.03 electron. A positive imbalance makes Vzz more positive, but uneven p orbitals, which aren't counted, often outweigh it.", "At Y1 and Y2, a coarser mesh of k-points may change the gradient by up to a quarter, or by 0.04 × 10²¹ V/m² where it is small.", "The remaining notes are on the crystal's structure and ground state.", "DFT often gives a metal weak moments that the real one lacks, so this one's may not be real."]}, "run_times": {"this_property": ["Our DFT code, r²SCAN single point with electric field gradients, 2 runs (16 atoms, spin-polarised): 69 s (192 k-points) and 87 s (420 k-points) on 16 vCPUs (AMD EPYC).", "Our DFT code, r²SCAN single point (16 atoms, 192 k-points, spin-polarised): 70 s on 16 vCPUs (AMD EPYC).", "Together these used 60 vCPU-minutes."]}}